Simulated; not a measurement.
{"formula": "Rb2SeO4", "space_group": "Pnma", "property": "electric field gradients and quadrupole couplings", "method": {"name": "r²SCAN", "program": "dft", "known_error": "In our tests on 74 crystals, 83 quadrupole couplings of various elements lay typically 10% from the measured ones, and within 25% four times in five, though small ones can be far off."}, "notes": ["The gradients are for atoms at rest. Vzz is the tensor's principal value of largest size. A coupling is the size of eQVzz/h, for the isotope's tabulated quadrupole moment Q (Stone, IAEA, INDC(NDS)-0833, 2021). A site's number counts its element's sites in the structure's order.", "The remaining notes are on the crystal's structure and ground state.", "The gap in r²SCAN is typically 20 to 30% too narrow, by our tests."], "caution": "The crystal's structure or ground state is in some doubt; see the notes after the results.", "values": {"sites": {"Rb1": {"Vzz_1e21_V_per_m2": -2.33, "asymmetry": 0.71, "Vzz_axis": "at 51° to its shortest bond (to O)", "isotope": "87Rb", "quadrupole_coupling_size_MHz": 7.53, "highest_NQR_line_MHz": 4.07}, "Rb2": {"Vzz_1e21_V_per_m2": 1.69, "asymmetry": 0.2, "Vzz_axis": "at 65° to its shortest bond (to O)", "isotope": "87Rb", "quadrupole_coupling_size_MHz": 5.46, "highest_NQR_line_MHz": 2.75}, "Se": {"Vzz_1e21_V_per_m2": -0.78, "asymmetry": 0.69}, "O1": {"Vzz_1e21_V_per_m2": 16.7, "asymmetry": 0.01, "isotope": "17O", "quadrupole_coupling_size_MHz": 10.3, "highest_NQR_line_MHz": 3.1}, "O2": {"Vzz_1e21_V_per_m2": 17.0, "asymmetry": 0.03, "isotope": "17O", "quadrupole_coupling_size_MHz": 10.5, "highest_NQR_line_MHz": 3.15}, "O3": {"Vzz_1e21_V_per_m2": 16.6, "asymmetry": 0.02, "isotope": "17O", "quadrupole_coupling_size_MHz": 10.3, "highest_NQR_line_MHz": 3.09}}}, "structure": {"cell": {"a": 7.99, "b": 6.145, "c": 10.8}, "sites": [["Rb", "4c", 0.0107, 0.25, 0.2038], ["Rb", "4c", 0.3304, 0.25, 0.9111], ["Se", "4c", 0.2702, 0.25, 0.5791], ["O", "4c", 0.2001, 0.25, 0.435], ["O", "4c", 0.4759, 0.25, 0.5826], ["O", "8d", 0.1979, 0.0308, 0.6494]], "relaxed_in": "r²SCAN", "starting_structure": "a measured one from the Crystallography Open Database"}, "ground_state": {"method": "r²SCAN", "program": "dft", "energy_above_hull_meV_per_atom": 0, "magnetic_order": "none"}, "notes_on_the_results": {"notes": ["The remaining notes are on the crystal's structure and ground state.", "Learned potentials relaxed some other structures of this formula and put them higher, and DFT didn't calculate them, so one may still be lower."]}, "run_times": {"this_property": ["r²SCAN single point with electric field gradients (28 atoms, 72 k-points): 9 s on 16 vCPUs (AMD EPYC)."]}}